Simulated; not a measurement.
{"formula": "TlPuO(AsO4)", "space_group": "C2/c", "property": "orbital make-up of the electronic states", "method": {"name": "r²SCAN+U (U = 1 eV on Pu), with Löwdin's projections of the states", "program": "dft", "known_error": "We haven't tested it with a U on an f shell, and without a U another choice of orbitals often changes a share by 10 to 60% of itself, and typically moves a centre by 0.1 eV, or by 0.3 for an early metal's d and 0.7 for a metal's p."}, "notes": ["The DFT code projects the states on free atoms' orbitals, made orthogonal by Löwdin's method, and our own script averages over energy, so counts and shares are approximate.", "A shell's centre is the mean energy of the middle 80% of its filled states, over all its element's atoms, and its marks are the means around their 10% and 90% points. Its count includes its share of the bonds, so a formally empty shell has one too.", "What a shell has below the lowest energy that is counted, as in the 2s bands of N, O and F, is left out, so its count can be short.", "Energies are from the valence-band top, and states are counted down to −12 eV, or −17 for Tl 6s and As 4s. A shell may have gaps between its marks, so its centre is a mean and needn't be a level. Weight in a distant band can pull a mark far out, and the centre too.", "The U lowers the filled states of the shell that it acts on and raises the empty ones, so these figures depend on its size.", "In reality the 5f states of Pu are much changed by spin–orbit coupling and by correlation, which are left out, so their figures are only a rough guide.", "The shares of the highest filled and the lowest empty state are means over any states that are degenerate with them. Those within 0.3 eV can differ, since a flatter band nearby can outweigh that state.", "The rest of the states lies in shells that aren't named, such as most elements' outer s, or in no orbital, as between the atoms. Most metals' empty p shells aren't projected on, so their neighbours' counts and shares take in part of that weight.", "The d shell of Pu is wide enough to take in part of the neighbours' states, so its weight in the filled states can be too high.", "These states are calculated without spin–orbit coupling, which would split Tl 6p.", "The remaining notes are on the crystal's structure and ground state.", "r²SCAN+U can choose the wrong magnetic order, or give one to a crystal that really has none."], "caution": "The crystal's structure or ground state is in some doubt; see the notes after the results.", "values": {"filled_shells": {"Tl 6s": {"electrons_per_atom": 1.8, "centre_eV": -2.87, "lower_mark_eV": -5.3, "upper_mark_eV": -0.7}, "Tl 6p": {"electrons_per_atom": 0.5, "centre_eV": -3.13, "lower_mark_eV": -5.3, "upper_mark_eV": -1.7}, "Pu 6d": {"electrons_per_atom": 1.4, "centre_eV": -4.06, "lower_mark_eV": -6.5, "upper_mark_eV": -2.2}, "Pu 5f": {"electrons_per_atom": 4.8, "centre_eV": -1.32, "lower_mark_eV": -3.3, "upper_mark_eV": -0.3}, "As 4s": {"electrons_per_atom": 0.5, "centre_eV": -9.04, "lower_mark_eV": -9.4, "upper_mark_eV": -8.6}, "As 4p": {"electrons_per_atom": 1.2, "centre_eV": -5.54, "lower_mark_eV": -6.0, "upper_mark_eV": -3.9}, "O 2p": {"electrons_per_atom": 4.8, "centre_eV": -3.1, "lower_mark_eV": -6.0, "upper_mark_eV": -1.4}}, "shares_within_0.3_eV_of_the_valence_band_top_percent": {"Pu 5f": 77, "O 2p": 20, "Pu 6d": 1, "the rest": 3}, "shares_within_0.3_eV_of_the_conduction_band_bottom_percent": {"Pu 5f": 91, "O 2p": 5, "Pu 6d": 1, "the rest": 3}, "shares_of_the_highest_filled_state_percent": {"Pu 5f": 79, "O 2p": 19, "the rest": 2}, "shares_of_the_lowest_empty_state_percent": {"Pu 5f": 95, "O 2p": 2, "the rest": 3}, "other_spins_edge_below_the_valence_band_top_eV": 0.56, "other_spins_edge_above_the_conduction_band_bottom_eV": 1.45, "top_and_bottom_have_opposite_spins": false}, "structure": {"cell": {"a": 7.509, "b": 10.021, "c": 7.969, "beta": 116.46}, "sites": [["Tl", "4e", 0, 0.3296, 0.25], ["Pu", "4a", 0, 0, 0], ["As", "4e", 0, 0.6888, 0.25], ["O", "4e", 0, 0.0664, 0.25], ["O", "8f", 0.0849, 0.2129, 0.6267], ["O", "8f", 0.1843, 0.411, 0.8983]], "relaxed_in": "r²SCAN+U (U = 1 eV on Pu)", "starting_structure": "a calculated one from the Alexandria database"}, "ground_state": {"method": "r²SCAN+U", "program": "dft", "energy_above_hull_meV_per_atom": 38, "magnetic_order": "ferromagnetic", "kind_of_order_is_decided_in_this_method": false}, "notes_on_the_results": {"notes": ["The remaining notes are on the crystal's structure and ground state.", "The ground state's moments on plutonium are the spins alone, without the orbital moments that spin–orbit coupling brings. The real moments on plutonium, and their order, may be quite different, or they may vanish.", "The magnetic order is undecided, since the lowest states are too close to rank with confidence.", "The electrons with a U may settle in several states, and this is the lowest that a search found in this cell."]}, "run_times": {"this_property": ["r²SCAN+U single point with density of states (16 atoms, 100 k-points, 800-point k-mesh for the density of states, spin-polarised): 1.8 min on 16 vCPUs (Intel Xeon)."]}}